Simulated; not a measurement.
{"material": "amorphous GeO₂", "defect": "Gd in place of Ge", "method": "These results are calculated by density functional theory, in the hybrid HSE06 unless a key names another functional. The film is modelled by 6 periodic cells, with no surface, which were chosen from 11 for a low energy and a wide gap. First the learned potential PET-MAD-S 1.6 quenched them from the melt at about 60 K/ps, with springs to keep hot anions from pairing. r²SCAN then aged each by keeping whichever of over 100 local disturbances lowered it, and r²SCAN+rVV10 relaxed it to zero stress. Plain r²SCAN then relaxed its atoms once more. Each site is a random Ge atom of a cell. The film only relaxes about the defect, and isn't melted or annealed with it, so an impurity that was there during growth may be bonded otherwise. Our plane-wave PAW DFT code relaxed each charge at fixed volume and spin, first in r²SCAN (500 eV) from distorted starts and from the neighbouring charges' structures, and then in HSE06 (450 eV) from the best of those, at the k-point (¼, ¼, ¼), with Γ too for the band edges. Spin–orbit coupling and zero-point motion are left out. Charged cells have Kumagai and Oba's correction, and vertical levels that of Gake et al., both in our own code, with the film's dielectric constants from perturbation theory in r²SCAN, at Γ in one to three of its cells.", "known_error": "In our tests, mostly on vacancies, H and main-group guests in oxides and nitrides, a site's thermodynamic level in HSE06 moved by 0.05 eV in VASP at the same structures (root mean square), by 0.2 in a cell four times as large, and by 0.2 with 60% more starts, which moved a mean of six sites by 0.1. Most hardly moved, and a few by 1 eV or more. Those starts moved HSE06's vertical levels by 0.4 eV, and formation energies in both HSE06 and r²SCAN by 0.2, apart from two sites in Si₃N₄. Where we compared them, HSE06's gaps of such cells lay from about 1.5 eV under measured ones (SiO₂ and AlN) to about 1 over (Nb₂O₅), so whether a level near an edge is in a real film's gap isn't settled.", "check_against_measurements": "In HSE06, eleven vertical levels in amorphous oxides were 0.9 eV from measured absorption, photoemission and detrapping energies (root mean square), which misses our bar of 0.6, though an absorption also has the attraction that these leave out. The error in a change was 1.2 eV, against 2.1 for predicting none. HSE06's thermodynamic levels in two silicate glasses failed against redox potentials in melts: under 80% of pairs were in order, and changes were worse than predicting none. A melt compensates each charge and these cells don't, and the errors follow the defect's charge, by about 1 eV for each unit.", "warnings": ["Where a relaxed state has an unpaired hole on the film's anions, its spin was only tried parallel to the 4f shell's."], "definitions": "A level is the Fermi level at which two relaxed charges are equal in energy, whatever barrier lies between them. A vertical level keeps the atoms of its first charge, and has no attraction between electron and hole. Each method's edges are its own highest filled and lowest empty levels of the same cell with nothing added. They can be tail states, and they and the film's own traps can lie on the miscoordinated atoms that a fast quench leaves. U is the level at which a charge gains an electron less that at which it loses one. It is given only at sites where every carrier is on or beside the defect, and the spin on the Gd changes in both steps with no bond between anions made or broken, so its mean needn't be the difference of the mean levels. A carrier counts as spread if under about half of it lies in a sphere of 15 atoms' volume. So small a cell can't hold a shallow, hydrogen-like state. A state with no unpaired electron is spin-restricted. Each method has its own state of each charge, which is the lowest that it found, except that one with a spread carrier has to be 0.7 eV lower to count, and one with a carrier trapped elsewhere 0.5 eV. Charges that weren't tried can be lower, as the film itself can trap further carriers. A bond is any contact within 0.45 Å of the covalent radii's sum that no third atom bridges at over 80°. Formation energies have the Fermi level at the method's own valence edge, and exchange atoms with hcp Gd and Ge. They leave out what the glass itself gained, where undoing the defect shows a gain. If the Gd held all the change, its formal valence would be the charge plus 4.", "charges_tried": ["0", "−1"], "sites": 6, "levels": [{"charges": "0/−1", "above_valence_edge_in_hse06_ev": {"mean": 2.14, "standard_deviation": 0.2, "sites": 6}, "below_conduction_edge_in_hse06_ev": {"mean": 3.09, "standard_deviation": 0.19, "sites": 6}, "above_valence_edge_by_site_in_hse06_ev": [2.37, 1.92, 2.12, 1.87, 2.29, 2.24], "above_valence_edge_in_r2scan_ev": {"mean": 1.36, "standard_deviation": 0.2, "sites": 6}, "notes_on_hse06": ["At all 6 sites the spin changes on the atoms beside the Gd, and hardly on the Gd itself."]}], "vertical_levels": [{"from_charge": "0", "to_charge": "−1", "above_valence_edge_in_hse06_ev": {"mean": 4.22, "standard_deviation": 0.21, "sites": 6}, "below_conduction_edge_in_hse06_ev": {"mean": 1.0, "standard_deviation": 0.18, "sites": 6}, "above_valence_edge_by_site_in_hse06_ev": [4.45, 4.15, 3.91, 4.11, 4.26, 4.44]}, {"from_charge": "−1", "to_charge": "0", "above_valence_edge_in_hse06_ev": {"mean": 0.75, "standard_deviation": 0.2, "sites": 6}, "below_conduction_edge_in_hse06_ev": {"mean": 4.48, "standard_deviation": 0.19, "sites": 6}, "above_valence_edge_by_site_in_hse06_ev": [0.97, 0.57, 0.92, 0.48, 0.83, 0.72]}], "states_in_hse06": [{"charge": "0", "sites_by_where_its_carriers_lie": {"on or beside the defect": 6}, "sites_where_it_is_the_lowest_of_the_charges_tried_somewhere_in_the_gap": 6, "sites_by_unpaired_electrons": {"8": 6}, "sites_by_element_with_most_spin": {"Gd": 6}, "spin_on_the_added_Gd_where_the_state_has_unpaired_electrons": {"mean": 6.97, "standard_deviation": 0.0, "sites": 6}, "bonds_of_the_added_Gd": {"O": {"mean_number": 5.7, "mean_length_angstrom": 2.34}}, "formation_energy_in_r2scan_ev": {"mean": -2.26, "standard_deviation": 0.29, "sites": 6}}, {"charge": "−1", "sites_by_where_its_carriers_lie": {"on or beside the defect": 6}, "sites_where_it_is_the_lowest_of_the_charges_tried_somewhere_in_the_gap": 6, "sites_by_unpaired_electrons": {"7": 6}, "sites_by_element_with_most_spin": {"Gd": 6}, "spin_on_the_added_Gd_where_the_state_has_unpaired_electrons": {"mean": 6.98, "standard_deviation": 0.0, "sites": 6}, "bonds_of_the_added_Gd": {"O": {"mean_number": 5.2, "mean_length_angstrom": 2.3}}, "formation_energy_in_r2scan_ev": {"mean": -0.9, "standard_deviation": 0.18, "sites": 6}}], "film": {"cells": 6, "atoms_in_a_cell": {"Ge": 36, "O": 72}, "atoms_of_all_its_cells_by_number_of_bonds_in_r2scan": {"Ge": {"4": 215, "5": 1}, "O": {"2": 431, "3": 1}}, "density_in_r2scan_rvv10_g_per_cm3": 3.62, "static_dielectric_constant_in_r2scan": 5.36, "electronic_dielectric_constant_in_r2scan": 2.6, "gap_in_hse06_ev": 5.22, "gap_in_r2scan_ev": 3.94, "cells_found_to_trap_one_hole_stably_with_nothing_added_in_hse06": "6 of 6", "level_of_that_hole_above_valence_edge_in_hse06_ev": {"mean": 0.5, "standard_deviation": 0.11, "sites": 6}, "cells_found_to_trap_one_electron_stably_with_nothing_added_in_hse06": "1 of 6"}, "run_times": ["a batch of r²SCAN relaxations in our DFT code, 59 runs (108 atoms): 17 to 1,925 s each on 16 vCPUs (AMD EPYC).", "a batch of r²SCAN single points in our DFT code, 6 runs (108 atoms): 11 to 20 s each on 16 vCPUs (AMD EPYC).", "a batch of HSE06 relaxations in our DFT code, 25 runs (108 atoms): 128 to 3,277 s each on 16 vCPUs (AMD EPYC).", "a batch of HSE06 single points in our DFT code, 12 runs (108 atoms): 38 to 925 s each on 16 vCPUs (AMD EPYC)."]}